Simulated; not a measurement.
{"formula": "PbV2(P2O7)2", "space_group": "P-1", "property": "a calculation that gave no result", "of": {"calculation": "magnetocrystalline anisotropy", "settings": {"functional": "r2SCAN", "self-consistent": false}}, "method": {"name": "magnetocrystalline anisotropy, for the crystal as relaxed in r²SCAN+U (U = 1 eV on V)", "program": "dft"}, "notes": ["The remaining notes are on the crystal's structure and ground state.", "In our tests on oxides, the gap in r²SCAN with a U missed measured ones by 0.5 eV on average, and was about as often too wide as too narrow.", "r²SCAN+U can choose the wrong magnetic order, or give one to a crystal that really has none."], "caution": "The crystal's structure or ground state is in some doubt; see the notes after the results.", "structure": {"cell": {"a": 4.821, "b": 7.137, "c": 7.925, "alpha": 89.37, "beta": 87.33, "gamma": 73.77}, "sites": [["Pb", "1a", 0, 0, 0], ["V", "1b", 0, 0, 0.5], ["V", "1e", 0.5, 0.5, 0], ["P", "2i", 0.0248, 0.3864, 0.2498], ["P", "2i", 0.3831, 0.2259, 0.7048], ["O", "2i", 0.0835, 0.2063, 0.3565], ["O", "2i", 0.1262, 0.6474, 0.9104], ["O", "2i", 0.1804, 0.0945, 0.7082], ["O", "2i", 0.2, 0.4411, 0.6496], ["O", "2i", 0.2948, 0.4473, 0.2063], ["O", "2i", 0.3781, 0.8285, 0.4288], ["O", "2i", 0.4811, 0.2395, 0.8856]], "relaxed_in": "r²SCAN+U (U = 1 eV on V)", "starting_structure": "a measured one from the Crystallography Open Database"}, "ground_state": {"method": "r²SCAN+U", "program": "dft", "energy_above_hull_meV_per_atom": 0, "magnetic_order": "ferromagnetic", "kind_of_order_is_decided_in_this_method": false}, "notes_on_the_results": {"notes": ["The anisotropy is not settled, since spin–orbit coupling cants the spins or mixes the levels too strongly for second variation to hold. Second variation gives K = 0.0134 MJ/m³, which isn't given as a value. Spin–orbit coupling is added to the collinear state by second variation. In r²SCAN the spin moments within atomic spheres are V1 1.52, V2 1.54 μB. This calculation leaves out the U, so its moments and gap differ from the ground state's. The net spin moment gives μ₀M = 0.18 T. Without spin–orbit coupling, and on a rough k-mesh, the gap is about 0.9 eV. The finest k-mesh has 576 points, with 147 empty bands and a smearing of 0.05 eV.", "The remaining notes are on the crystal's structure and ground state.", "The magnetic order is undecided, since the lowest states are too close to rank with confidence.", "The gap depends on the order: in r²SCAN+U and on the same k-points, another state, with opposed spins and no net moment, has a gap that is 0.12 eV wider."]}, "run_times": {"this_calculation": ["r²SCAN single point with force-theorem magnetic anisotropy, 3 runs (21 atoms, spin-polarised): from 56 s (45 k-points) to 8.8 min (72 k-points, 576-point k-mesh for the non-self-consistent bands) on 16 vCPUs (AMD EPYC), summing to 11 min.", "pymatgen, Ewald sums of magnetic dipoles: 1 s on 4 vCPUs (AMD EPYC).", "Together these used 3.0 vCPU-hours."]}}